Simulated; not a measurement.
{"formula": "Ba4Ag2O", "space_group": "P2_1/m", "property": "plasma frequency and Fermi velocity", "method": {"name": "r²SCAN", "program": "The DFT code and BoltzTraP2 26.3.1", "known_error": "In our tests on 28 metals, its plasma frequencies missed the measured ones by 13% in the median and were mostly too high, most of all in the magnets Fe and FeSn, at 1.7 and 2.6 times the measured."}, "notes": ["BoltzTraP2 interpolated the bands from 5952 irreducible k-points. The sums over the Fermi surface are at 300 K, without spin–orbit coupling. The plasma frequency is Drude's, unscreened. All electrons are taken to have one mean free path λ, which isn't calculated. Correlations that make electrons heavier are left out."], "structure": {"cell": {"a": 7.766, "b": 8.067, "c": 9.294, "beta": 106.94}, "sites": [["Ba", "2e", 0.065, 0.25, 0.3656], ["Ba", "2e", 0.0899, 0.25, 0.9234], ["Ba", "4f", 0.4778, 0.0142, 0.2505], ["Ag", "2e", 0.7112, 0.25, 0.0466], ["Ag", "2e", 0.7442, 0.25, 0.5654], ["O", "2e", 0.2602, 0.25, 0.1947]], "relaxed_in": "r²SCAN", "starting_structure": "a calculated one from the Alexandria database"}, "values": {"plasma_frequency_eV": 1.49, "rms_fermi_velocity_1e5_m_per_s": 2.65, "resistivity_times_mean_free_path_1e-16_ohm_m2": 63.7, "lowest_plasma_frequency_eV": 1.39, "highest_plasma_frequency_eV": 1.61, "resistivity_times_mean_free_path_along_best_axis_1e-16_ohm_m2": 53.6, "resistivity_times_mean_free_path_along_worst_axis_1e-16_ohm_m2": 73.1}, "ground_state": {"method": "r²SCAN", "program": "dft", "energy_above_hull_meV_per_atom": 39, "magnetic_order": "none"}, "notes_on_the_results": {"notes": ["The plasma frequency is 1.61 eV along b, 1.47 at 12° from c and 1.39 at 12° from the normal to the bc plane, with a root mean square of 1.49. On their own k-mesh, these sums have 0.48 states per eV and atom at the Fermi level.", "The resistivity times λ is 53.6 × 10⁻¹⁶ Ω m² along b, 67.7 at 19° from a and 73.1 at 19° from the normal to the ab plane, with a harmonic mean of 63.7."]}, "run_times": {"this_property": ["r²SCAN single point with band energies, 18 runs (14 atoms, 80 k-points): from 18 s (bands at 48 k-points) to 98 s (bands at 992 k-points) on 16 vCPUs (AMD EPYC), summing to 18 min.", "BoltzTraP2, band interpolation and Boltzmann transport, 5 runs (14 atoms): from 2 s (8 bands, 48 irreducible k-points) to 22 s (9 bands, 2,176 irreducible k-points) on 4 vCPUs (AMD EPYC), summing to 31 s.", "BoltzTraP2, band interpolation and Boltzmann transport (14 atoms, 9 bands, 5,952 irreducible k-points): 79 s on 32 vCPUs (AMD EPYC).", "Together these used 5.5 vCPU-hours."]}}